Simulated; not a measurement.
{"formula": "AgBiGe2S6", "space_group": "C2/c", "property": "relaxed structure and formation energy", "method": {"name": "r²SCAN", "program": "dft", "known_error": "On compounds other than oxides and halides in our tests, it missed measured formation enthalpies by 0.06 eV per atom and volumes by 1.6% on average. Its competing phases and elements may have used any of our builds. Put on one zero, their energies agreed within 0.13 meV per atom in nine of ten, but about one magnetic run in fifty ended in another state."}, "notes": ["A learned potential took the relaxation's first steps, and DFT finished it. No distortion of lower symmetry was looked for, except any that an order of spins or orbitals brings, so the crystal may be unstable against one.", "The values with spin–orbit coupling rest on a further run, with no atom moved. All the others leave it out. In our tests on four compounds of Pb, formation energies lay 0.12 eV per atom below measured enthalpies on average without the coupling, and 0.03 below with it.", "The hull is built from a list of measured and predicted phases of these elements, in the same method. Most of those were relaxed by a learned potential and then loosely by DFT, which in a few left the potential's cell as it was.", "In our tests the cohesive energies of 22 transition metals missed by 0.4 eV per atom on average, and a compound carries its elements' errors in proportion.", "Without spin–orbit coupling, which lowers free atoms of Tl, Pb, Bi and Po, the cohesive energy is too high.", "A label such as S1 counts that element's sites, in the structure's order.", "Our list of phases has no other structure of this formula, so none was compared.", "r²SCAN puts Cu's and Ag's filled d levels too high, so such a compound's gap is typically 0.6 to 1.1 eV too narrow, and can close.", "With spin–orbit coupling a gap in r²SCAN is usually too narrow, so it needn't be nearer the real one than the gap without."], "values": {"formation_energy_eV_per_atom": -0.325, "energy_above_hull_meV_per_atom": 53, "cohesive_energy_eV_per_atom": 3.39, "band_gap_eV": 1.38, "gap_is_direct": false, "least_direct_gap_eV": 1.43, "density_g_per_cm3": 4.59, "volume_Å3_per_atom": 23.68, "magnetic_order": "none", "formation_energy_with_spin_orbit_eV_per_atom": -0.29, "band_gap_with_spin_orbit_eV": 1.15, "least_direct_gap_with_spin_orbit_eV": 1.2, "dimensions_of_bonding": 3, "is_polar": false, "nearest_neighbours_Å": {"Ge–S": 2.21, "Ag–S": 2.5, "Bi–S": 2.77}, "neighbours": {"Ag": "6 S (2 at 2.50, 2 at 2.88 and 2 at 3.13 Å, the nearest two 159° apart) [AgS₆ octahedron, uneven bonds, angles 66 to 116°]", "Bi": "6 S (2 at 2.77, 2 at 2.80 and 2 at 2.96 Å) [BiS₆ octahedron, angles 71 to 106°]", "Ge": "4 S (2 at 2.21, 1 at 2.25 and 1 at 2.26 Å) [GeS₄ tetrahedron, angles 104 to 117°]", "S1": "1 Ge at 2.21 Å, 2 Bi at 2.80 and 2.96 Å and 1 Ag at 3.13 Å", "S2": "2 Ge at 2.25 and 2.26 Å (112° apart) and 1 Ag at 2.88 Å", "S3": "1 Ge at 2.21 Å, 1 Ag at 2.50 Å and 1 Bi at 2.77 Å"}, "shortest_distances_of_other_pairs_Å": {"Ge–Ge": 3.74, "Ag–Ge": 3.89, "Ag–Bi": 3.89}, "lowest_mixture_of_other_formulas": [{"formula": "GeS2", "space_group": "P2_1/c", "share_of_atoms": 0.45, "formation_energy_eV_per_atom": -0.402, "structure_is_from": "the Materials Project"}, {"formula": "Ag2GeS3", "space_group": "Cc", "share_of_atoms": 0.3, "formation_energy_eV_per_atom": -0.301, "structure_is_from": "our own calculations"}, {"formula": "Bi2S3", "space_group": "Pnma", "share_of_atoms": 0.25, "formation_energy_eV_per_atom": -0.427, "structure_is_from": "the Materials Project"}], "energy_above_that_mixture_meV_per_atom": 53}, "structure": {"cell": {"a": 12.737, "b": 11.858, "c": 6.529, "beta": 106.1}, "sites": [["Ag", "4e", 0, 0.1981, 0.25], ["Bi", "4e", 0, 0.6232, 0.25], ["Ge", "8f", 0.2024, 0.0771, 0.7621], ["S", "8f", 0.1178, 0.4195, 0.1737], ["S", "8f", 0.135, 0.0698, 0.046], ["S", "8f", 0.1361, 0.2366, 0.6006]], "relaxed_in": "r²SCAN", "before_relaxation": {"source": "a calculated one from the Alexandria database", "space_group": "C2/c", "cell": {"a": 12.83, "b": 12.011, "c": 6.586, "beta": 106.6}, "sites": [["Ag", "4e", 0, 0.203, 0.25], ["Bi", "4e", 0, 0.6227, 0.25], ["Ge", "8f", 0.2017, 0.0764, 0.7581], ["S", "8f", 0.117, 0.4214, 0.1746], ["S", "8f", 0.134, 0.0695, 0.0405], ["S", "8f", 0.1365, 0.2372, 0.5994]]}}, "notes_on_the_results": {"notes": ["Through its 6 S, Ag shares edges with 3 Bi, and corners with 8 Ge. Through its 6 S, Bi shares edges with 3 Ag and 2 Bi, and corners with 6 Ge. Through its 4 S, Ge shares corners with 4 Ag, 3 Bi and 2 Ge (Ge–S–Ge 112°).", "The formation energy is relative to fcc Ag, rhombohedral Bi, diamond Ge and orthorhombic S₈.", "No moments survive from a start with parallel spins.", "The band gap is indirect, from the zone-boundary point k = (1, 0, 0) to the zone-boundary point k = (0.5, 0.5, −0.5). The least direct gap lies at the zone-boundary point k = (1, 0, 0). Here k is in the reciprocal axes of the conventional cell."]}, "run_times": {"relaxation_and_ground_state": ["The learned potential PET-MAD, first guess at the structure, which DFT may not use (20 atoms): 14 s on 4 vCPUs (AMD EPYC).", "r²SCAN single point, 2 runs (20 atoms): 12 s (12 k-points) and 19 s (24 k-points, spin-polarised) on 4 vCPUs (AMD EPYC).", "r²SCAN single point (20 atoms, 90 k-points): 12 s on 16 vCPUs (AMD EPYC).", "r²SCAN relaxation (20 atoms, 24 k-points, 8 steps): 14 s on 16 vCPUs (AMD EPYC).", "r²SCAN single point with band energies, 3 runs (20 atoms, 24 k-points): from 10 s (bands at 15 k-points) to 15 s (bands at 69 k-points) on 16 vCPUs (AMD EPYC), summing to 36 s.", "r²SCAN+SOC single point with band energies, 2 runs (20 atoms, 12 k-points): 14 s (bands at 10 k-points) and 14 s (with a search for the band edges over many further k-points) on 16 vCPUs (AMD EPYC).", "Together these used 27 vCPU-minutes."]}}